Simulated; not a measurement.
{"formula": "Tl3MgIn3Br8", "space_group": "R-3m", "property": "refractive index and optical absorption", "method": {"name": "r²SCAN+rVV10 by independent particles, moved to HSE06's gap, without excitons, local fields, phonons or spin–orbit coupling", "program": "dft", "known_error": "In our tests on 54 crystals with direct gaps over 1.2 eV, it missed the refractive index measured below the gap by 3% on average, while Abbe numbers were about a quarter too high, and absorption near the edge was often only half the measured."}, "notes": ["The onsets share the error of HSE06's gap. In our tests on 150 semiconductors to which it gave 1 to 4 eV, HSE06 missed the measured gap by 0.3 eV on average, and was up to about 1 eV too narrow in ionic ones.", "In our tests on five halides of Tl or Pb, HSE06's gap with the coupling was 0.4 to 1.0 eV narrower than the measured one.", "The remaining notes are on the crystal's structure and ground state.", "Without spin–orbit coupling, the gap in r²SCAN+rVV10 of a halide of Tl or Pb is typically about 10% too narrow.", "With spin–orbit coupling a gap in r²SCAN+rVV10 is usually too narrow, so it needn't be nearer the real one than the gap without."], "caution": "Some of these results are doubtful; see the notes after them.", "values": {"refractive_index_at_long_wavelengths": 2.14, "electronic_permittivity": 4.6, "refractive_index_at_589_nm": 2.3, "birefringence_at_long_wavelengths": 0.004, "birefringence_at_589_nm": 0.005, "abbe_number": null, "onset_of_direct_absorption_at_1_per_μm_eV": 2.5, "onset_above_band_gap_eV": 0.09, "onset_of_direct_absorption_at_10_per_μm_eV": 3.24, "direct_absorption_at_589_nm_per_μm": 0, "efficiency_of_an_ideal_solar_cell_0.5_μm_thick_by_direct_absorption_percent": 11.7}, "structure": {"cell": {"a": 9.197, "c": 22.575}, "sites": [["Tl", "9d", 0.5, 0, 0.5], ["Mg", "3a", 0, 0, 0], ["In", "9e", 0.5, 0, 0], ["Br", "6c", 0, 0, 0.2509], ["Br", "18h", 0.1396, 0.8604, 0.0692]], "relaxed_in": "r²SCAN+rVV10", "starting_structure": "a calculated one from the Alexandria database"}, "ground_state": {"method": "r²SCAN+rVV10", "program": "dft", "energy_above_hull_meV_per_atom": 73, "magnetic_order": "none"}, "notes_on_the_results": {"notes": ["Every transition is moved up by 0.40 eV, which makes the least direct gap 2.41 eV, as in HSE06. That is also its band gap.", "The transition across r²SCAN+rVV10's least direct gap, at Γ, is allowed: its Kane energy 2|p|²/m is 2.36 eV, as a mean over polarisations (2.4 across c and 2.3 along c). That is summed over the 3 transitions within about 0.03 eV of the lowest.", "The polarisations' onsets lie close together: their spread, from where one reaches 1 per μm to where all do, is 0.02 eV.", "Up to 9 eV, the mean ε₂, smoothed by 0.1 eV, has peaks of 8.9 at 5.3 eV and 3.2 at 8.6 eV.", "The mean index rises by 0.1708 from 656 to 486 nm, for an Abbe number of 7.6, which doesn't count, since the crystal absorbs at or near those wavelengths.", "Sunlight (AM1.5G) offers 7.4 mA/cm² above the band gap of 2.41 eV, of which a film 500 nm thick on a mirror, with no reflection at its front, absorbs 6.0. With only the radiative loss of a perfect absorber with that gap, a film's efficiency would be 11.7%.", "Spin–orbit coupling, which is left out, narrows the least direct gap by 0.14 eV, and may move the onsets by as much."]}, "run_times": {"this_property": ["HSE06 single point with band energies (15 atoms, 16 k-points, bands at 1 k-point): 17 s on 16 vCPUs (Intel Xeon).", "r²SCAN+rVV10 single point with independent-particle optics (15 atoms, 3×3×3 k-mesh, 165 bands, k·p interpolation between the k-points): 2.0 min on 4 vCPUs (Intel Xeon).", "r²SCAN+rVV10 single point with independent-particle optics (15 atoms, 3×3×3 k-mesh, 1 k-point for the optics, 32 empty bands): 54 s on 4 vCPUs (Intel Xeon).", "Together these used 16 vCPU-minutes."]}}